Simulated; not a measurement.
{"formula": "GeS", "space_group": "P2_1/m", "property": "electronic permittivity and Born charges", "method": {"name": "HSE06 perturbation theory, with the ions held, on the structure from r²SCAN+rVV10", "program": "dft", "known_error": "In our tests of HSE06 on 19 crystals without moments, the electronic permittivity was typically 2% from the measured one, and at worst 35% too low."}, "notes": ["The indices and the reflectance, at normal incidence, hold well below the gap and above the vibrations, and the polarisability is by Clausius and Mossotti's relation. A single permittivity is a mean over directions, and the single index and the reflectance follow from the mean electronic permittivity. The principal indices are listed lowest first, and the birefringence is their spread.", "Tensors have x along a and y in the plane of a and b, and a Born tensor is that of the atom at its site's listed position, with a row for each direction of the field.", "The structure's stability wasn't tested in HSE06."], "caution": "Some of these results are doubtful; see the notes after them.", "values": {"electronic_permittivity": 12.1, "refractive_index": 3.48, "principal_refractive_indices": [2.68, 3.575, 4.048], "birefringence": 1.368, "reflectance_below_the_gap": 0.307, "electronic_polarisability_Å3_per_formula_unit": 8.11, "electronic_permittivity_tensor": [[12.8, 0, 0.34], [0, 16.4, 0], [0.34, 0, 7.2]], "born_charges_e": [{"site": "Ge", "mean": 2.88, "tensor": [[2.95, 0, -0.95], [0, 3.97, 0], [-0.16, 0, 1.71]]}, {"site": "S", "mean": -2.88, "tensor": [[-2.95, 0, 0.95], [0, -3.97, 0], [0.16, 0, -1.71]]}]}, "measured": ["Measured on GeS (Pnma): electronic permittivity 14.8 (along c).", "Measured on GeS (Pnma): refractive index 3.5 (single crystal, 298 K, zero-frequency limit, electronic part only).", "Measured on GeS (Pnma): refractive index 3.48 (at 589 nm)."], "structure": {"cell": {"a": 4.495, "b": 3.636, "c": 5.639, "beta": 110.66}, "sites": [["Ge", "2e", 0.2421, 0.25, 0.389], ["S", "2e", 0.1326, 0.25, 0.7771]], "relaxed_in": "r²SCAN+rVV10", "starting_structure": "a calculated one from the Alexandria database"}, "ground_state": {"method": "r²SCAN+rVV10", "program": "dft", "energy_above_hull_meV_per_atom": 50, "magnetic_order": "none"}, "notes_on_the_results": {"notes": ["Where the gap without exact exchange is narrow or closed, as it is here, HSE06's electronic permittivity can be far off.", "The remaining notes are on the crystal's structure and ground state.", "Another structure of this formula, a measured one (COD 2107064) in space group Pnma, whose strongest bonds, judged by their lengths, form layers, lies 30 meV per atom below the crystal.", "In r²SCAN+rVV10, a gap as narrow as this crystal's is often half the real one, or less."]}, "run_times": {"this_property": ["HSE06 single point (4 atoms, 100 k-points): 11 s on 16 vCPUs (Intel Xeon).", "HSE06 DFPT permittivity and Born charges with their ground state (4 atoms, 100 k-points, 1,344-point non-uniform k-mesh for the field's response in a reduced basis, 36-point k-mesh for the exact exchange in that response): 27 min on 16 vCPUs (Intel Xeon).", "Together these used 7.3 vCPU-hours."]}}